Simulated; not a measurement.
{"formula": "MnNiGa", "space_group": "P6_3/mmc", "property": "magnetocrystalline anisotropy and orbital moments", "method": {"name": "r²SCAN with spin–orbit coupling, in the projected form, by second variation, summed by tetrahedra", "program": "dft", "known_error": "On 20 ferromagnetic metals in our tests, given their measured structures and orders, it had the measured easy direction for 16 and the anisotropy constant within a factor of two for 10, but another order can reverse its sign. r²SCAN has no unique form for spins that can tilt. On 60 random magnets with small cells, in the DFT code but with smearing, older PAW data and coarser k-meshes, the spin–orbit part in its multicollinear form, which we trust less, differed from the projected form's by a median of 21%, and had the other sign for 6. In the projected form, second variation came within 10% of self-consistent runs for 56 of the 58 of those that had both."}, "notes": ["The anisotropy field is 2K/M, the magnetic hardness is √(K/μ₀M²), and the bound on the energy product is for a coercivity as large as that field.", "The anisotropy is for 0 K, and includes the dipolar energy. We haven't tested the orbital moments against measurements.", "The remaining notes are on the crystal's structure and ground state.", "r²SCAN can give a metal moments that are too large, or that the real one lacks, and can choose the wrong order.", "r²SCAN's large moments on Mn made several metals' volumes over 5% too large in our tests."], "structure": {"cell": {"a": 4.106, "c": 5.329}, "sites": [["Mn", "2a", 0, 0, 0], ["Ni", "2c", "1/3", "2/3", 0.25], ["Ga", "2d", "1/3", "2/3", 0.75]], "relaxed_in": "r²SCAN", "starting_structure": "a calculated one from the Materials Project"}, "values": {"anisotropy_constant_MJ_per_m3": 0.78, "anisotropy_energy_meV_per_magnetic_atom": 0.19, "easy_axis": "c", "direction_is_clear_of_the_k_point_error": true, "anisotropy_field_T": 1.7, "magnetic_hardness_parameter": 0.84, "bound_on_the_energy_product_kJ_per_m3": 279, "spin_magnetisation_T": 1.19, "orbital_moments_μB": {"spins along c": {"Mn": 0.012, "Ni": 0.022}, "spins along a": {"Mn": 0.011, "Ni": 0.026}}}, "ground_state": {"method": "r²SCAN", "program": "dft", "energy_above_hull_meV_per_atom": 0, "magnetic_order": "ferromagnetic"}, "notes_on_the_results": {"notes": ["Spin–orbit coupling is added to the collinear state by second variation. In r²SCAN the spin moments within atomic spheres are Mn 3.75, Ni 0.33, Ga −0.07 μB. The magnetic atoms are taken to be those of Mn.", "The easy axis is c. Spins at right angles to it, along a, cost 0.190 meV per magnetic atom more, so K = 0.78 MJ/m³, to within about 0.03 from the k-points and how they are summed.", "In meV per magnetic atom, the energy along a less that along c is made of +0.111 from spin–orbit coupling in second variation with smearing, −0.004 from removing the smearing and +0.083 from the dipolar fields between the atoms (without a sample's shape). Half the change in each element's spin–orbit energy is Mn +0.021, Ni +0.085, Ga +0.002. That splits what two elements cause together equally between them, and would add up to the first part if second order were exact.", "Orbital moments are means over a site's atoms, projected on orthogonalised (Löwdin) atomic orbitals, in second variation, and positive where parallel to the atom's spin.", "The dipolar part is summed over the spin density of the run without spin–orbit coupling. It leaves out each atom's field on itself, taking an atom to be all the points that lie nearest to it. With touching spheres as the atoms, it would be +0.082 meV per magnetic atom, in place of +0.083.", "In its projected form, r²SCAN sees the spin density only along the direction that is being tested, so a tilt of the spins away from that direction has no exchange field.", "The finest k-mesh has 4,536 points. The directions' energies are summed on it by tetrahedra, which have no smearing but converge more slowly with the k-mesh. The density, the spin and orbital moments and the elements' shares have a Gaussian smearing of 0.1 eV. The PAW data and the cutoff, of 528 eV, are the defaults of the DFT code."]}, "run_times": {"this_property": ["r²SCAN single point (6 atoms, 567 k-points, spin-polarised): 14 s on 4 vCPUs (Intel Xeon).", "NumPy and SciPy, dipolar sum over the spin density: 3 s on 4 vCPUs (Intel Xeon).", "r²SCAN single point with force-theorem magnetic anisotropy, continued from the converged state (6 atoms, 567 k-points, 4,536-point k-mesh for the non-self-consistent bands, spin-polarised): 1.9 min on 4 vCPUs (Intel Xeon).", "Together these used 8.6 vCPU-minutes."]}}